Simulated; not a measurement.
{"material": "amorphous Al₀.₅Y₀.₅O₁.₀₉N₀.₂₇ on 4H-SiC", "family": "amorphous insulators on GaN and silicon carbide", "design": {"channel": "4H-SiC", "host": "Al", "guest": "Y", "share": 0.5, "nitrogen": 0.2}, "what": "one cell of amorphous Al₀.₅Y₀.₅O₁.₀₉N₀.₂₇", "formula": "Al23Y23N12O51", "method": "Quenched from the melt with the learned potential PET-MAD, which also gave the vibrations, and relaxed with its cell in r²SCAN (our DFT code). The gap with vibrations is from one snapshot, so its difference from the gap at rest is noisy. A gap is at Γ. It passes over one filled level for every 20 anions, and up to as many empty ones that are spread over fewer than ten atoms. The optical permittivity is from r²SCAN in VASP.", "check_against_measurements": {"summary": "Barriers for holes were compared with 18 photoemission values from three groups, mostly of simple oxides on GaN. A change of insulator within one group's values was 0.63 eV off, against 1.03 eV for predicting no change, but among the metal oxides alone it was hardly better than predicting no change. Barriers for electrons failed the same check (1.6 eV off, no better than no change), and oxynitrides, the interface's own dipole and the other properties are unchecked.", "properties": {"barrier for holes": {"bar": "missed, with an error in a change of 0.63 eV, where 0.5 was allowed and predicting no change gives 1.03", "least_change_taken_as_resolved": "0.65 eV"}}, "failed": {"barrier for electrons": "an error in a change of 1.63 eV, against a bar of 0.50 and 1.60 for predicting no change"}}, "known_limit": "Against 12 measured cases on GaN and SiC, ten of this method's conduction edges were within about 0.8 eV, as often high as low. MgO's was about 3 eV too low, and that of an oxide of Al and Ti 1.5 eV too high. So a change in the barrier for electrons between insulators was no better than predicting none.", "caveats": ["By our own rule, a cell is partly crystallised if its cations' strongest Bragg peak is over half a perfect crystal's. Glassy ones have 0.15 to 0.4 of it, and some lie between.", "The hybrid's gaps of these glasses can miss those of real films by about 2 eV either way. Silica's is 9.9 eV against a measured 8.9 (Afanas'ev and Stesmans, 2000), and MgO's barriers on GaN are 2.3 eV for holes and 0.1 for electrons, against a measured 1.2 and 2.8 (Supardan and colleagues, 2019)."], "quench_ps": 14.1, "partly_crystallised": false, "density_g_cm3": 4.124, "optical_permittivity_zz": 3.658, "gap_ev": {"r2scan": 3.379, "hse06": 4.181, "dielectric_dependent_pbe0": 5.093, "dielectric_dependent_pbe0_with_vibrations": 4.809}, "cations": {"Al": {"anions_around": 4.13, "median_bond_angstrom": 1.799}, "Y": {"anions_around": 6.261, "median_bond_angstrom": 2.318}}, "largest_force_left_ev_angstrom": 0.059, "structure_from_learned_potential": {"lattice_angstrom": [[11.381, 0.0, 0.0], [0.0, 11.381, 0.0], [0.0, 0.0, 11.381]], "sites_fractional": [["Al", 0.7224, 0.7434, 0.541], ["O", 0.7915, 0.1316, 0.9802], ["O", 0.5721, 0.6322, 0.9086], ["Y", 0.8139, 0.7007, 0.2425], ["Y", 0.3711, 0.8457, 0.538], ["O", 0.8672, 0.5333, 0.345], ["N", 0.4017, 0.1665, 0.7401], ["Y", 0.6462, 0.9726, 0.3607], ["Y", 0.138, 0.281, 0.8572], ["O", 0.8001, 0.0874, 0.4718], ["O", 0.8841, 0.6043, 0.082], ["O", 0.5588, 0.5457, 0.692], ["N", 0.2674, 0.2439, 0.0062], ["Y", 0.6128, 0.4496, 0.5004], ["O", 0.949, 0.4968, 0.6151], ["Al", 0.8935, 0.9536, 0.1886], ["Y", 0.3233, 0.4626, 0.6467], ["Y", 0.5188, 0.7483, 0.7488], ["O", 0.5242, 0.0496, 0.2383], ["O", 0.6927, 0.7689, 0.3823], ["N", 0.1847, 0.3209, 0.6426], ["O", 0.7436, 0.5854, 0.5424], ["N", 0.2843, 0.6506, 0.5538], ["Y", 0.2324, 0.3747, 0.1596], ["Al", 0.2626, 0.1762, 0.6467], ["O", 0.6628, 0.5031, 0.0876], ["Al", 0.4687, 0.0909, 0.6146], ["O", 0.9314, 0.8535, 0.0743], ["N", 0.3219, 0.0846, 0.5173], ["O", 0.0603, 0.4606, 0.1981], ["N", 0.3345, 0.8119, 0.7374], ["Y", 0.0176, 0.5752, 0.8078], ["Al", 0.5314, 0.4942, 0.8373], ["Al", 0.8185, 0.4692, 0.0389], ["Y", 0.6303, 0.3373, 0.1811], ["Al", 0.0269, 0.1735, 0.3168], ["Al", 0.2207, 0.0229, 0.4068], ["O", 0.55, 0.7375, 0.5499], ["O", 0.0706, 0.0616, 0.4127], ["Y", 0.773, 0.2468, 0.8262], ["O", 0.4254, 0.9783, 0.0105], ["Al", 0.816, 0.0068, 0.6018], ["O", 0.1148, 0.4529, 0.9253], ["O", 0.9522, 0.2337, 0.7474], ["Y", 0.0798, 0.6324, 0.1231], ["Al", 0.2158, 0.7132, 0.6905], ["O", 0.0684, 0.6982, 0.9469], ["O", 0.6291, 0.3755, 0.84], ["O", 0.8528, 0.4443, 0.8866], ["Al", 0.8973, 0.1996, 0.0739], ["Al", 0.9315, 0.4088, 0.2667], ["O", 0.6491, 0.896, 0.8875], ["Al", 0.2067, 0.6302, 0.4198], ["O", 0.8864, 0.7409, 0.5361], ["N", 0.8415, 0.3401, 0.1407], ["Al", 0.5455, 0.7127, 0.3935], ["O", 0.9596, 0.2985, 0.3796], ["O", 0.7475, 0.0835, 0.7232], ["O", 0.9584, 0.9548, 0.6287], ["O", 0.9566, 0.0987, 0.1913], ["Y", 0.7912, 0.7715, 0.9447], ["Al", 0.9103, 0.8028, 0.6955], ["O", 0.688, 0.7463, 0.1058], ["Y", 0.9999, 0.3134, 0.5803], ["N", 0.1419, 0.9647, 0.9465], ["Y", 0.0049, 0.0489, 0.814], ["O", 0.4261, 0.3516, 0.2482], ["Y", 0.4309, 0.1743, 0.3551], ["Al", 0.2574, 0.5186, 0.9096], ["N", 0.5663, 0.1164, 0.4901], ["Y", 0.3131, 0.9807, 0.8435], ["O", 0.7356, 0.3215, 0.6005], ["O", 0.0557, 0.6512, 0.4176], ["O", 0.0207, 0.1864, 0.9802], ["Al", 0.0415, 0.8476, 0.9576], ["O", 0.6571, 0.3059, 0.372], ["Al", 0.4086, 0.4705, 0.3498], ["Al", 0.6576, 0.9593, 0.7479], ["O", 0.5381, 0.5635, 0.355], ["Al", 0.6988, 0.2084, 0.4911], ["N", 0.2828, 0.5531, 0.3014], ["Al", 0.9179, 0.5915, 0.4887], ["O", 0.1484, 0.2292, 0.2429], ["O", 0.927, 0.8726, 0.8454], ["O", 0.2135, 0.5844, 0.7751], ["O", 0.4673, 0.8388, 0.3556], ["Y", 0.4388, 0.2597, 0.9103], ["O", 0.4244, 0.4007, 0.4879], ["O", 0.573, 0.2199, 0.047], ["Y", 0.7597, 0.5033, 0.721], ["O", 0.7436, 0.9819, 0.1942], ["O", 0.2306, 0.765, 0.1738], ["O", 0.8409, 0.6714, 0.7789], ["N", 0.3842, 0.443, 0.8511], ["Y", 0.6163, 0.036, 0.0542], ["O", 0.2654, 0.556, 0.0595], ["N", 0.7419, 0.8643, 0.6478], ["Al", 0.3238, 0.6427, 0.1738], ["O", 0.1717, 0.0954, 0.7446], ["O", 0.5147, 0.9549, 0.6864], ["Al", 0.5855, 0.639, 0.0656], ["O", 0.2834, 0.0395, 0.2653], ["O", 0.2119, 0.869, 0.4353], ["O", 0.0621, 0.7431, 0.6887], ["Y", 0.025, 0.8579, 0.4622], ["O", 0.9211, 0.854, 0.3029], ["Y", 0.1721, 0.1001, 0.0911], ["Y", 0.3832, 0.8969, 0.1823], ["O", 0.4631, 0.6899, 0.1411]]}, "structure_after_r2scan": {"lattice_angstrom": [[11.573, 0.075, -0.093], [0.075, 11.413, -0.324], [-0.093, -0.324, 11.135]], "sites_fractional": [["Al", 0.7225, 0.7376, 0.5387], ["O", 0.7932, 0.1281, 0.9774], ["O", 0.5724, 0.6318, 0.9101], ["Y", 0.8192, 0.7025, 0.2456], ["Y", 0.3707, 0.8428, 0.5389], ["O", 0.8682, 0.5347, 0.3402], ["N", 0.4011, 0.1613, 0.7461], ["Y", 0.643, 0.9697, 0.3626], ["Y", 0.129, 0.2819, 0.8591], ["O", 0.7952, 0.0875, 0.474], ["O", 0.8886, 0.6079, 0.0822], ["O", 0.5634, 0.5382, 0.6916], ["N", 0.2646, 0.2422, 0.0019], ["Y", 0.6096, 0.4523, 0.504], ["O", 0.9544, 0.4936, 0.6103], ["Al", 0.8888, 0.9634, 0.1975], ["Y", 0.3176, 0.4597, 0.6426], ["Y", 0.5166, 0.7462, 0.7537], ["O", 0.5181, 0.0373, 0.2387], ["O", 0.6882, 0.7633, 0.38], ["N", 0.183, 0.3177, 0.6464], ["O", 0.7461, 0.5817, 0.5431], ["N", 0.2817, 0.6473, 0.5546], ["Y", 0.2336, 0.3753, 0.163], ["Al", 0.2636, 0.1735, 0.6507], ["O", 0.6708, 0.5122, 0.0949], ["Al", 0.4683, 0.0906, 0.612], ["O", 0.9293, 0.8656, 0.0766], ["N", 0.3262, 0.0843, 0.5166], ["O", 0.0612, 0.4575, 0.195], ["N", 0.3365, 0.8123, 0.741], ["Y", 0.02, 0.5791, 0.7999], ["Al", 0.5316, 0.4915, 0.8361], ["Al", 0.8199, 0.4728, 0.0394], ["Y", 0.6348, 0.3451, 0.1831], ["Al", 0.0353, 0.1792, 0.3185], ["Al", 0.2198, 0.0231, 0.4078], ["O", 0.5516, 0.7268, 0.5503], ["O", 0.0752, 0.0744, 0.4199], ["Y", 0.7719, 0.2479, 0.8289], ["O", 0.4264, 0.9707, 0.0093], ["Al", 0.8127, 0.0079, 0.6024], ["O", 0.1152, 0.4611, 0.9216], ["O", 0.9497, 0.2275, 0.7447], ["Y", 0.0854, 0.6249, 0.1168], ["Al", 0.2158, 0.7158, 0.693], ["O", 0.062, 0.7035, 0.9488], ["O", 0.6277, 0.3745, 0.8505], ["O", 0.8539, 0.445, 0.8839], ["Al", 0.896, 0.1976, 0.0742], ["Al", 0.9346, 0.4099, 0.2626], ["O", 0.6449, 0.8919, 0.8798], ["Al", 0.2047, 0.6256, 0.4168], ["O", 0.8868, 0.7362, 0.531], ["N", 0.8413, 0.3433, 0.1357], ["Al", 0.5451, 0.7076, 0.3885], ["O", 0.963, 0.3053, 0.377], ["O", 0.7343, 0.0849, 0.7222], ["O", 0.954, 0.9556, 0.6287], ["O", 0.959, 0.1036, 0.1934], ["Y", 0.7944, 0.7793, 0.9468], ["Al", 0.9076, 0.8038, 0.6935], ["O", 0.6905, 0.755, 0.1081], ["Y", 0.0, 0.3051, 0.5793], ["N", 0.1434, 0.9627, 0.9464], ["Y", 0.0083, 0.0478, 0.8132], ["O", 0.4272, 0.3461, 0.2411], ["Y", 0.4282, 0.1741, 0.3535], ["Al", 0.2586, 0.5173, 0.9052], ["N", 0.5641, 0.1229, 0.4902], ["Y", 0.3119, 0.9848, 0.8468], ["O", 0.7354, 0.3248, 0.6063], ["O", 0.0565, 0.6503, 0.4106], ["O", 0.0201, 0.1877, 0.983], ["Al", 0.0388, 0.853, 0.9618], ["O", 0.6598, 0.3038, 0.372], ["Al", 0.411, 0.4668, 0.347], ["Al", 0.6533, 0.9571, 0.7409], ["O", 0.5387, 0.5552, 0.351], ["Al", 0.6962, 0.2098, 0.4929], ["N", 0.287, 0.5493, 0.2994], ["Al", 0.9214, 0.5869, 0.4866], ["O", 0.1567, 0.2335, 0.2513], ["O", 0.9257, 0.8777, 0.846], ["O", 0.213, 0.5897, 0.7765], ["O", 0.4649, 0.834, 0.3586], ["Y", 0.4362, 0.2654, 0.9141], ["O", 0.4232, 0.3975, 0.4841], ["O", 0.5721, 0.2178, 0.0501], ["Y", 0.7612, 0.5027, 0.7226], ["O", 0.7421, 0.9963, 0.1995], ["O", 0.2328, 0.7587, 0.1772], ["O", 0.8436, 0.6748, 0.7766], ["N", 0.3852, 0.4445, 0.8442], ["Y", 0.6119, 0.0346, 0.0553], ["O", 0.27, 0.5501, 0.0588], ["N", 0.7449, 0.8658, 0.6418], ["Al", 0.3283, 0.6394, 0.1764], ["O", 0.1717, 0.0956, 0.7439], ["O", 0.5138, 0.9511, 0.6719], ["Al", 0.5912, 0.6442, 0.0692], ["O", 0.2773, 0.0339, 0.2621], ["O", 0.2093, 0.8732, 0.4405], ["O", 0.0624, 0.7461, 0.6859], ["Y", 0.0267, 0.8546, 0.4663], ["O", 0.9133, 0.8647, 0.3111], ["Y", 0.1716, 0.1034, 0.0914], ["Y", 0.3822, 0.8923, 0.179], ["O", 0.4659, 0.6866, 0.1459]]}, "run_times": ["r²SCAN and HSE06 on the channel's crystal in our DFT code (8 atoms): 8 s on 16 vCPUs (Intel Xeon).", "melt, quench and vibrations of the glass with PET-MAD, 6 runs (109 atoms): 2,263 to 2,664 s each on 4 vCPUs (AMD EPYC).", "r²SCAN relaxation of the glass in our DFT code, 6 runs (109 atoms): 154 to 628 s each on 16 vCPUs (AMD EPYC, Intel Xeon).", "levels of the glass in our DFT code, once with HSE06 and twice with dielectric-dependent PBE0, 6 runs (109 atoms): 159 to 283 s each on 16 vCPUs (AMD EPYC).", "melt and quench of the insulator on the channel with PET-MAD, 10 runs (283 atoms): 1,010 to 1,632 s each on 16 vCPUs (AMD EPYC, Intel Xeon).", "r²SCAN relaxation of the stack in our DFT code, 10 runs (379 atoms): 180 to 387 s each on 16 vCPUs (AMD EPYC, Intel Xeon)."]}